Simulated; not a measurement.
{"formula": "SrAgAu", "space_group": "Pnma", "property": "Mössbauer parameters", "of": {"nucleus": "197Au"}, "method": {"name": "r²SCAN", "program": "dft", "known_error": "Those of linear gold(I) were 11 to 38% too small, and those of square-planar gold(III) up to 1.9 mm/s off, most of all where the measured one is near zero."}, "notes": ["Spin–orbit coupling is left out, which can move the gradients at and beside Au. In our tests it moved some heavy elements' by next to nothing, and Bi's in Bi₂Se₃ by over half.", "The line was fitted to shifts from −1.47 to +2.45 mm/s, so one outside that range may be further off."], "caution": "The crystal's structure or ground state is in some doubt; see the notes after the results.", "structure": {"cell": {"a": 7.578, "b": 4.76, "c": 8.28}, "sites": [["Sr", "4c", 0.0062, 0.25, 0.2054], ["Ag", "4c", 0.1823, 0.25, 0.5811], ["Au", "4c", 0.2854, 0.25, 0.9065]], "relaxed_in": "r²SCAN", "starting_structure": "a guess, made by putting other elements into another crystal's structure, and relaxing or resizing it with learned potentials"}, "values": {"sites": {"Au": {"isomer_shift_mm_per_s": null, "quadrupole_splitting_mm_per_s": 1.87, "Vzz_1e21_V_per_m2": 17.3, "asymmetry": 0.33, "Vzz_axis": "at 83° to its shortest bond (to Ag)"}}}, "ground_state": {"method": "r²SCAN", "program": "dft", "energy_above_hull_meV_per_atom": 0, "magnetic_order": "none"}, "notes_on_the_results": {"notes": ["The parameters are for atoms at rest. Velocities are for the γ ray of 77.3 keV. The splitting has the sign of eQVzz, for the ground level's tabulated quadrupole moment Q of +547 mb (Stone, IAEA, INDC(NDS)-0833, 2021).", "At Au the isomer shift comes out as +5.45 mm/s.", "At Au, a coarser mesh of k-points changes the quadrupole splitting by 0.11 mm/s.", "By Löwdin's projections in the DFT code, Au's d orbitals hold 9.74 electrons, and dxy + dx²−y² − (dxz + dyz)/2 − dz² is 0.00, with z along the axis of Vzz. These counts move charge from anions to cations, so they compare only between sites with like neighbours, and to about 0.03 electron. A positive imbalance makes Vzz more positive, but uneven p orbitals, which aren't counted, often outweigh it.", "The isomer shift is against a source in Pt, from the density at the nucleus by a straight line that is fitted to the measured shifts of 12 sites. It misses those by nearly a fifth of their range, so the shift isn't given as a value.", "The remaining notes are on the crystal's structure and ground state.", "Learned potentials relaxed some other structures of this formula and put them higher, and DFT didn't calculate them, so one may still be lower."]}, "run_times": {"this_property": ["r²SCAN single point with electric field gradients (12 atoms, 648 k-points): 2.6 min on 4 vCPUs (Intel Xeon).", "r²SCAN single point with electric field gradients on a coarser k-mesh as a check (12 atoms, 320 k-points): 80 s on 4 vCPUs (Intel Xeon).", "r²SCAN single point (12 atoms, 320 k-points): 18 s on 16 vCPUs (AMD EPYC).", "Together these used 21 vCPU-minutes."]}}